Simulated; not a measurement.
{"formula": "NaYbS2", "space_group": "R-3m", "property": "phonon spectrum", "method": {"name": "harmonic phonons by finite displacements in r²SCAN", "program": "The DFT code for the forces and phonopy 4.13 for the interpolation, with our own scripts for the force constants and sums", "known_error": "Our tests against measurement had no spectrum whose electrons changed their state."}, "notes": ["Wavevectors q are in the reciprocal axes of the conventional cell.", "The values leave out spin–orbit coupling.", "The remaining notes are on the crystal's structure and ground state.", "r²SCAN binds trivalent Yb too weakly, by about 0.6 eV for each Yb atom beyond its usual error, and divalent YbCl₂ by 0.4, in our tests against measurement. It also puts Yb's filled 4f levels too high, which narrows the gap of a compound of divalent Yb or closes it.", "r²SCAN can give a metal moments that are too large, or that the real one lacks, and can choose the wrong order."], "caution": "Some of these results are doubtful; see the notes after them.", "structure": {"cell": {"a": 3.95, "c": 19.53}, "sites": [["Na", "3a", 0, 0, 0], ["Yb", "3b", 0, 0, 0.5], ["S", "6c", 0, 0, 0.2415]], "relaxed_in": "r²SCAN", "starting_structure": "a measured one from the Crystallography Open Database"}, "values": {"has_imaginary_modes": null, "highest_frequency_cm-1": null, "mean_frequency_cm-1": null, "zero_point_energy_meV_per_atom": null, "vibrational_entropy_J_per_K_mol_atoms": null, "isochoric_heat_capacity_J_per_K_mol_atoms": null}, "ground_state": {"method": "r²SCAN", "program": "dft", "energy_above_hull_meV_per_atom": 0, "magnetic_order": "antiferromagnetic"}, "notes_on_the_results": {"notes": ["The spectrum isn't settled, since shifts of the atoms by about 0.003 Å changed the energy or the moments by more than harmonic forces allow.", "So the following numbers, which the forces give all the same, don't count as values. They may be far off, and show neither that the crystal is stable nor that it would distort. They were found by frozen waves at 8 distinct wavevectors, interpolated by phonopy from a superlattice that is at least 7 Å across. In its magnetic state the force constants repeat in a cell 2 times the primitive one, in which modes are counted. The lowest mode is 41 cm⁻¹ at q = (0, 0, 3/2).", "The modes are counted in a larger cell than the crystal's primitive one, and each wave holds several of the crystal's own. So Γ, the zone's boundary and a wave that doubles the cell are here the larger cell's, and no frequency counts as the crystal's value at one of those. At Γ the optical modes are at 75, 82, 113, 126 (×2), 132, 159, 178, 185, 203, 203, 206, 206, 207, 210, 224, 230, 231, 255, 268 and 271 cm⁻¹. No mode elsewhere is higher.", "On the zone's boundary, where a wave doubles the cell, the lowest mode at each point is 41 cm⁻¹ at q = (0, 0, 3/2), 54 cm⁻¹ at q = (1/4, 0, 1), 59 cm⁻¹ at q = (0, 1/4, 1/2), 75 cm⁻¹ at q = (1/4, 1/4, 3/2), 75 cm⁻¹ at q = (0, 1/2, 1), 80 cm⁻¹ at q = (1/4, 1/4, 0) and 82 cm⁻¹ at q = (1/2, 0, 1/2). The softest has 79% of its kinetic energy on Yb and 21% on S, and moves the atoms mostly perpendicular to c. Yb moves furthest.", "The sums over the zone give a mean frequency of 174 cm⁻¹, a zero-point energy of 32.3 meV per atom, and at 298 K an entropy of 32.5 and a heat capacity of 23.4 J/(K·mol of atoms). The lowest gap in the spectrum runs from 185 to 195 cm⁻¹.", "The remaining notes are on the crystal's structure and ground state.", "Learned potentials relaxed some other structures of this formula and put them higher, and DFT didn't calculate them, so one may still be lower.", "With an open 4f shell on Yb, the crystal may really have a gap: in our tests r²SCAN left none in NaYbS₂, to which HSE06 gave 2.2 eV."]}, "run_times": {"this_property": ["r²SCAN single point, 48 runs (spin-polarised): from 1.9 min to 60 min (both of those: 16 atoms, 320 k-points) on 16 vCPUs, summing to 18 h.", "r²SCAN single point, 10 runs (spin-polarised): from 15 min (16 atoms, 320 k-points) to 2.2 h (32 atoms, 160 k-points) on 32 vCPUs, summing to 7.5 h.", "r²SCAN single point, with its SCF unconverged, 24 runs (spin-polarised): from 13 min (16 atoms, 320 k-points) to 91 min (32 atoms, 160 k-points) on 16 vCPUs, summing to 15 h.", "phonopy, phonon spectrum and thermal properties from given force constants (8 atoms): 2 s on 4 vCPUs (AMD EPYC).", "Together these used 778 vCPU-hours."]}}